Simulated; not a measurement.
{"formula": "Ba3Ce2PuO9", "space_group": "P-3m1", "property": "magnetic ground state among collinear orders", "method": {"name": "r²SCAN", "program": "dft", "known_error": "On compounds of Ce, Yb and the actinides in our tests, it told rightly whether a magnet has a net moment or is an antiferromagnet in 29 of 41, and gave moments to 30 of 43 that have no magnetic order."}, "notes": ["The moments are spins alone, and a site's is that within a sphere whose radius is about 0.4 of its atom's shortest bond.", "A label such as O2 counts that element's sites, in the structure's order.", "The values with spin–orbit coupling rest on a further run, with no atom moved and the spins started along c. All the others leave it out. A small change in an actinide's spin doesn't show that the coupling matters little.", "A partly filled 5f shell has several states in r²SCAN, and a calculation can end in one that is up to 0.1 eV per atom above the lowest, with another gap and another ranking of the magnetic orders.", "The moments on plutonium are the spins alone, without the orbital moment, which opposes the spin and is usually as large or larger. The real moments on plutonium, and their order, may be quite different, or they may vanish.", "r²SCAN puts the filled 5f levels of plutonium too high and the empty ones too low, so the real gap may be much wider than r²SCAN's, as it was by 1.5 to 2 eV in our tests of three dioxides."], "caution": "Some of these results are doubtful; see the notes after them.", "structure": {"cell": {"a": 6.26, "c": 7.664}, "sites": [["Ba", "1a", 0, 0, 0], ["Ba", "2d", "1/3", "2/3", 0.3349], ["Ce", "2d", "1/3", "2/3", 0.8318], ["Pu", "1b", 0, 0, 0.5], ["O", "3e", 0.5, 0, 0], ["O", "6i", 0.1654, 0.8346, 0.6643]], "relaxed_in": "r²SCAN", "starting_structure": "a calculated one from the Alexandria database"}, "values": {"magnetic_order": "ferromagnetic", "kind_of_order_is_decided_in_this_method": false, "net_moment_μB_per_formula_unit": 4.0, "magnetisation_T": 0.18, "site_moments_μB": {"Pu": 3.55, "O2": -0.04}, "with_spin_orbit": {"sizes_of_spin_moments_μB": {"Pu": 3.3}, "net_spin_moment_μB_per_formula_unit": 3.83}, "without_it_on_the_same_k_points": {"sizes_of_spin_moments_μB": {"Pu": 3.55}, "net_spin_moment_μB_per_formula_unit": 4.0}, "list_of_orders": [{"order": "parallel spins", "energy_meV_per_magnetic_atom": 0}, {"order": "spins opposed in none of the Pu–Pu pairs at 6.26 Å and all at 7.66 Å", "energy_meV_per_magnetic_atom": 0.1}, {"order": "spins opposed in 2/3 of the Pu–Pu pairs at 6.26 Å and none at 7.66 Å", "energy_meV_per_magnetic_atom": 0.4}, {"order": "spins opposed in 2/3 of the Pu–Pu pairs at 6.26 Å and all at 7.66 Å", "energy_meV_per_magnetic_atom": 0.5}]}, "ground_state": {"method": "r²SCAN", "program": "dft", "energy_above_hull_meV_per_atom": 46}, "notes_on_the_results": {"notes": ["By their coarse meshes of k-points, the list's energies can be several meV off.", "The lowest orders that were compared lie within 1 meV per magnetic atom of each other, so in this method the crystal would order only below about 10 K, if at all, unless other pairs of spins couple more strongly.", "The magnetic order is undecided, since the lowest states are too close to rank with confidence. One of them has opposed spins and no net moment, and the values are for another.", "This is the lowest state found from four collinear starts. The list's distances and energies, per Pu, are from rougher runs with fewer k-points, on the structure relaxed from parallel spins. With the full k-points, and relaxed only where that promised a gain, the best other state lies within 0.1 meV per Pu of it."]}}